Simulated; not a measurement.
{"formula": "LaNi3CuAl", "space_group": "P2/m", "property": "relaxed structure and formation energy", "method": {"name": "r²SCAN", "program": "dft", "known_error": "On alloys and other crystals with few anions or none in our tests, it missed measured formation enthalpies by 0.05 eV per atom and volumes by 1.5% on average. Its competing phases and elements may have used any of our builds. Put on one zero, their energies agreed within 0.13 meV per atom in nine of ten, but about one magnetic run in fifty ended in another state."}, "notes": ["A learned potential took the relaxation's first steps, and DFT finished it. No distortion of lower symmetry was looked for, except any that an order of spins or orbitals brings, so the crystal may be unstable against one.", "The hull is built from a list of measured and predicted phases of these elements, in the same method. Most of those were relaxed by a learned potential and then loosely by DFT, which in a few left the potential's cell as it was.", "In our tests the cohesive energies of 22 transition metals missed by 0.4 eV per atom on average, and a compound carries its elements' errors in proportion.", "The states at the Fermi level are averaged over about 0.1 eV.", "A label such as Ni1 counts that element's sites, in the structure's order.", "The formation energy is relative to double hcp La, ferromagnetic fcc Ni, fcc Cu and fcc Al.", "The relaxed crystal is itself among the listed phases, one from the Materials Project."], "caution": "Some of these results are doubtful; see the notes after them.", "values": {"formation_energy_eV_per_atom": -0.372, "energy_above_hull_meV_per_atom": 22, "cohesive_energy_eV_per_atom": 4.6, "band_gap_eV": 0.0, "states_at_fermi_level_per_eV_per_atom": 0.7, "unenhanced_sommerfeld_coefficient_mJ_per_K2_per_mol_of_atoms": 1.65, "density_g_per_cm3": 7.46, "volume_Å3_per_atom": 15.05, "magnetic_order": "none", "dimensions_of_bonding": 3, "is_polar": false, "nearest_neighbours_Å": {"Ni–Al": 2.47, "Ni–Ni": 2.48, "Ni–Cu": 2.54, "La–Ni": 2.89}, "neighbours": {"La": "10 Ni at 2.89 to 3.25 Å, 4 Cu at 3.20 Å and 4 Al at 3.28 Å", "Ni1": "4 Ni at 2.48 Å, 2 Al at 2.49 Å, 2 Cu at 2.59 Å and 4 La at 3.25 Å [icosahedron]", "Ni2": "2 Al at 2.47 Å, 5 Ni (2 at 2.48 and 3 at 2.85 to 3.08 Å), 2 Cu at 2.54 Å and 3 La (1 at 2.89, 1 at 2.95 and 1 at 2.96 Å)", "Cu": "6 Ni (4 at 2.54 and 2 at 2.59 Å), 2 Al at 2.55 Å and 4 La at 3.20 Å [distorted icosahedron]", "Al": "6 Ni (4 at 2.47 and 2 at 2.49 Å), 2 Cu at 2.55 Å and 4 La at 3.28 Å [icosahedron]"}, "lowest_mixture_of_other_formulas": [{"formula": "LaNi4Al", "space_group": "Cmmm", "share_of_atoms": 0.333, "formation_energy_eV_per_atom": -0.419, "structure_is_from": "the Materials Project"}, {"formula": "LaNi2Cu3", "space_group": "P6/mmm", "share_of_atoms": 0.333, "formation_energy_eV_per_atom": -0.204, "structure_is_from": "the Materials Project"}, {"formula": "LaNi2Al", "space_group": "R-3m", "share_of_atoms": 0.222, "formation_energy_eV_per_atom": -0.5, "structure_is_from": "Alexandria"}, {"formula": "NiAl", "space_group": "Pm-3m", "share_of_atoms": 0.111, "formation_energy_eV_per_atom": -0.676, "structure_is_from": "the Materials Project"}], "energy_above_that_mixture_meV_per_atom": 22}, "structure": {"cell": {"a": 4.973, "b": 4.042, "c": 5.092, "beta": 118.11}, "sites": [["La", "1a", 0, 0, 0], ["Ni", "1f", 0, 0.5, 0.5], ["Ni", "2m", 0.3265, 0, 0.6568], ["Cu", "1e", 0.5, 0.5, 0], ["Al", "1h", 0.5, 0.5, 0.5]], "relaxed_in": "r²SCAN", "before_relaxation": {"source": "a calculated one from the Materials Project", "space_group": "P2/m", "cell": {"a": 5.028, "b": 4.071, "c": 5.111, "beta": 118.54}, "sites": [["La", "1a", 0, 0, 0], ["Ni", "1f", 0, 0.5, 0.5], ["Ni", "2m", 0.3323, 0, 0.6627], ["Cu", "1e", 0.5, 0.5, 0], ["Al", "1h", 0.5, 0.5, 0.5]]}}, "notes_on_the_results": {"notes": ["Learned potentials relaxed some other structures of this formula and put them higher, and DFT didn't calculate them, so one may still be lower. The nearest is in space group P-6m2, and is estimated to lie about 35 meV per atom higher.", "No lower state came from starting with parallel or opposed spins."]}, "run_times": {"relaxation_and_ground_state": ["r²SCAN single point, 9 runs (6 atoms): from 10 s (96 k-points, spin-polarised) to 27 s (392 k-points, spin-polarised, light settings) on 4 vCPUs (AMD EPYC), summing to 2.5 min.", "r²SCAN single point, 5 runs (12 atoms, spin-polarised, light settings): from 10 s to 15 s (both of those: 192 k-points) on 16 vCPUs (AMD EPYC), summing to 62 s.", "r²SCAN relaxation, 2 runs (6 atoms): 11 s (420 k-points, 6 steps) and 15 s (960 k-points, 4 steps) on 16 vCPUs (AMD EPYC).", "r²SCAN single point with band energies (6 atoms, 504 k-points, bands at 684 k-points): 12 s on 16 vCPUs (AMD EPYC).", "Together these used 37 vCPU-minutes."]}}